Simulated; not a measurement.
{"formula": "ScZrCoGe2", "space_group": "C2/m", "property": "plasma frequency and Fermi velocity", "method": {"name": "r²SCAN", "program": "The DFT code and BoltzTraP2 26.3.1", "known_error": "In our tests on 28 metals, its plasma frequencies missed the measured ones by 13% in the median and were mostly too high, most of all in the magnets Fe and FeSn, at 1.7 and 2.6 times the measured."}, "notes": ["BoltzTraP2 interpolated the bands from 902 irreducible k-points. The sums over the Fermi surface are at 300 K, without spin–orbit coupling, averaged over magnetic domains. The plasma frequency is Drude's, unscreened. All electrons are taken to have one mean free path λ, which isn't calculated. Correlations that make electrons heavier are left out.", "These are the figures of the magnetic order that is given, and can change much with that order.", "The remaining notes are on the crystal's structure and ground state.", "r²SCAN puts the magnetic metals Cr, Fe and Co too low in energy beside many of their compounds, so one that has been made can seem unstable, most of all where that element is among its competing phases.", "r²SCAN can give a metal moments that are too large, or that the real one lacks, and can choose the wrong order."], "caution": "The crystal's structure or ground state is in some doubt; see the notes after the results.", "structure": {"cell": {"a": 9.99, "b": 3.993, "c": 9.597, "beta": 118.36}, "sites": [["Sc", "4i", 0.0031, 0, 0.3299], ["Zr", "4i", 0.1834, 0, 0.0978], ["Co", "4i", 0.2771, 0, 0.6281], ["Ge", "4i", 0.3521, 0, 0.4257], ["Ge", "4i", 0.4832, 0, 0.1278]], "relaxed_in": "r²SCAN", "starting_structure": "a calculated one from the Open Quantum Materials Database"}, "values": {"plasma_frequency_eV": 2.15, "rms_fermi_velocity_1e5_m_per_s": 2.76, "resistivity_times_mean_free_path_1e-16_ohm_m2": 31.5, "lowest_plasma_frequency_eV": 1.69, "highest_plasma_frequency_eV": 2.71, "resistivity_times_mean_free_path_along_best_axis_1e-16_ohm_m2": 21.6, "resistivity_times_mean_free_path_along_worst_axis_1e-16_ohm_m2": 43.4}, "ground_state": {"method": "r²SCAN", "program": "dft", "energy_above_hull_meV_per_atom": 5, "magnetic_order": "antiferromagnetic"}, "notes_on_the_results": {"notes": ["The plasma frequency is 2.71 eV at 13° from a, 1.91 along b and 1.69 at 13° from the normal to the ab plane, with a root mean square of 2.15. On their own k-mesh, these sums have 0.39 states per eV and atom at the Fermi level.", "The resistivity times λ is 21.6 × 10⁻¹⁶ Ω m² at 11° from a, 38.6 along b and 43.4 at 11° from the normal to the ab plane, with a harmonic mean of 31.5.", "The remaining notes are on the crystal's structure and ground state.", "In its magnetic order, a distortion strains the crystal by up to 0.2%, which is averaged out in the structure that is given."]}, "run_times": {"this_property": ["r²SCAN single point with band energies, 6 runs (20 atoms, 400 k-points, spin-polarised): from 1.8 min (bands at 122 k-points) to 3.7 min (bands at 320 k-points) on 16 vCPUs (AMD EPYC), summing to 18 min.", "BoltzTraP2, band interpolation and Boltzmann transport, 3 runs (20 atoms, 18 bands): from 5 s (122 irreducible k-points) to 7 s (902 irreducible k-points) on 4 vCPUs (AMD EPYC), summing to 18 s.", "Together these used 4.7 vCPU-hours."]}}